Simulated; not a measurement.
{"formula": "AgGaP2Se6", "space_group": "P-31c", "property": "infrared spectrum", "method": {"name": "r²SCAN+rVV10, from the harmonic vibrations at Γ and the Born charges, with the response to a field in r²SCAN", "program": "dft", "known_error": "In our tests of r²SCAN on 200 measured infrared and Raman lines of 41 crystals, half of the frequencies were within 1.6% and nine in ten within 7%, soft ones worst, but no intensity was compared with a measurement."}, "notes": ["By symmetry, the optical modes are 4A1g + 10Eg, seen in Raman spectra alone; 5A2u + 9Eu, seen in infrared spectra alone; and 4A1u + 6A2g, seen in neither.", "Only a few kinds of bond are examined in naming a mode's motion, so it may also stretch others.", "The lines are at their harmonic, transverse frequencies. Stability away from Γ wasn't calculated. Intensities are areas, averaged over directions and for a mole of the formula as it's written. A relative one has the largest as 100, and is null where symmetry forbids the line. Brackets give the direction of the field that is absorbed. Only the main shares of the kinetic energy are given.", "The remaining notes are on the crystal's structure and ground state.", "A real form can lie above another if it is made at high pressure or temperature. DFT can also misrank two forms, as r²SCAN puts rutile above anatase, and hcp Co above bcc.", "r²SCAN+rVV10 puts Cu's and Ag's filled d levels too high, so such a compound's gap is typically 0.6 to 1.1 eV too narrow, and can close."], "caution": "The crystal's structure or ground state is in some doubt; see the notes after the results.", "values": {"infrared_active_lines": 14, "strongest_line_cm-1": 423, "its_intensity_km_per_mol": 906, "total_intensity_km_per_mol": 2069, "highest_polar_longitudinal_frequency_cm-1": 441, "lines": [{"frequency_cm-1": 21, "symmetry": "Eg", "relative_intensity": null, "raman_active": true, "kinetic_energy": "Se 62%, Ag 18%", "motion": "shifts P₂Se₆ groups"}, {"frequency_cm-1": 34, "symmetry": "A2g", "relative_intensity": null, "raman_active": false, "kinetic_energy": "Ag 76%, Se 22%"}, {"frequency_cm-1": 35, "symmetry": "A2u (∥ c)", "relative_intensity": 0, "raman_active": false, "kinetic_energy": "Ag 59%, Se 29%"}, {"frequency_cm-1": 43, "symmetry": "A2g", "relative_intensity": null, "raman_active": false, "kinetic_energy": "Se 70%, Ga 24%", "motion": "shifts P₂Se₆ groups"}, {"frequency_cm-1": 52, "symmetry": "Eu (⊥ c)", "relative_intensity": 0, "raman_active": false, "kinetic_energy": "Se 50%, Ag 43%"}, {"frequency_cm-1": 52, "symmetry": "Eg", "relative_intensity": null, "raman_active": true, "kinetic_energy": "Ag 49%, Se 44%"}, {"frequency_cm-1": 69, "symmetry": "Eu (⊥ c)", "relative_intensity": 9, "raman_active": false, "kinetic_energy": "Se 62%, Ag 34%"}, {"frequency_cm-1": 70, "symmetry": "Eg", "relative_intensity": null, "raman_active": true, "kinetic_energy": "Se 73%, Ag 23%"}, {"frequency_cm-1": 93, "symmetry": "A2u (∥ c)", "relative_intensity": 1, "raman_active": false, "kinetic_energy": "Se 53%, Ag 23%"}, {"frequency_cm-1": 100, "symmetry": "A2g", "relative_intensity": null, "raman_active": false, "kinetic_energy": "Se 58%, Ag 20%"}, {"frequency_cm-1": 103, "symmetry": "Eu (⊥ c)", "relative_intensity": 35, "raman_active": false, "kinetic_energy": "Se 77%, Ga 20%", "motion": "bends P₂Se₆ groups"}, {"frequency_cm-1": 103, "symmetry": "Eg", "relative_intensity": null, "raman_active": true, "kinetic_energy": "Se 78%, Ga 17%", "motion": "bends P₂Se₆ groups"}, {"frequency_cm-1": 115, "symmetry": "A1u", "relative_intensity": null, "raman_active": false, "kinetic_energy": "Se 100%", "motion": "bends P₂Se₆ groups"}, {"frequency_cm-1": 117, "symmetry": "A1g", "relative_intensity": null, "raman_active": true, "kinetic_energy": "Se 100%", "motion": "bends P₂Se₆ groups"}, {"frequency_cm-1": 118, "symmetry": "Eu (⊥ c)", "relative_intensity": 17, "raman_active": false, "kinetic_energy": "Se 58%, Ga 40%"}, {"frequency_cm-1": 121, "symmetry": "Eg", "relative_intensity": null, "raman_active": true, "kinetic_energy": "Se 57%, Ga 40%"}, {"frequency_cm-1": 126, "symmetry": "A2g", "relative_intensity": null, "raman_active": false, "kinetic_energy": "Se 53%, P 23%, Ga 22%"}, {"frequency_cm-1": 129, "symmetry": "A2u (∥ c)", "relative_intensity": 0, "raman_active": false, "kinetic_energy": "Se 53%, Ga 24%, P 21%"}, {"frequency_cm-1": 131, "symmetry": "Eg", "relative_intensity": null, "raman_active": true, "kinetic_energy": "Se 82%", "motion": "bends P₂Se₆ groups"}, {"frequency_cm-1": 134, "symmetry": "Eu (⊥ c)", "relative_intensity": 0, "raman_active": false, "kinetic_energy": "Se 82%", "motion": "bends P₂Se₆ groups"}, {"frequency_cm-1": 151, "symmetry": "A1u", "relative_intensity": null, "raman_active": false, "kinetic_energy": "Se 99%", "motion": "bends P₂Se₆ groups"}, {"frequency_cm-1": 154, "symmetry": "A1g", "relative_intensity": null, "raman_active": true, "kinetic_energy": "Se 99%", "motion": "bends P₂Se₆ groups"}, {"frequency_cm-1": 157, "symmetry": "Eu (⊥ c)", "relative_intensity": 31, "raman_active": false, "kinetic_energy": "Se 84%", "motion": "bends P₂Se₆ groups"}, {"frequency_cm-1": 158, "symmetry": "Eg", "relative_intensity": null, "raman_active": true, "kinetic_energy": "Se 85%", "motion": "bends P₂Se₆ groups"}, {"frequency_cm-1": 164, "symmetry": "Eu (⊥ c)", "relative_intensity": 9, "raman_active": false, "kinetic_energy": "Se 88%", "motion": "bends P₂Se₆ groups"}, {"frequency_cm-1": 165, "symmetry": "Eg", "relative_intensity": null, "raman_active": true, "kinetic_energy": "Se 84%", "motion": "bends P₂Se₆ groups"}, {"frequency_cm-1": 205, "symmetry": "A2u (∥ c)", "relative_intensity": 6, "raman_active": false, "kinetic_energy": "Se 63%, Ga 36%", "motion": "stretches Ga–Se"}, {"frequency_cm-1": 210, "symmetry": "A2g", "relative_intensity": null, "raman_active": false, "kinetic_energy": "Se 61%, Ga 38%", "motion": "stretches Ga–Se"}, {"frequency_cm-1": 214, "symmetry": "A1u", "relative_intensity": null, "raman_active": false, "kinetic_energy": "Se 97%"}, {"frequency_cm-1": 214, "symmetry": "A1g", "relative_intensity": null, "raman_active": true, "kinetic_energy": "Se 97%"}, {"frequency_cm-1": 310, "symmetry": "A2u (∥ c)", "relative_intensity": 4, "raman_active": false, "kinetic_energy": "P 57%, Se 36%", "motion": "stretches P–Se symmetrically"}, {"frequency_cm-1": 312, "symmetry": "A2g", "relative_intensity": null, "raman_active": false, "kinetic_energy": "P 57%, Se 35%", "motion": "stretches P–Se symmetrically"}, {"frequency_cm-1": 422, "symmetry": "Eg", "relative_intensity": null, "raman_active": true, "kinetic_energy": "P 81%, Se 19%", "motion": "stretches P–Se antisymmetrically"}, {"frequency_cm-1": 423, "symmetry": "Eu (⊥ c)", "relative_intensity": 100, "raman_active": false, "kinetic_energy": "P 81%, Se 19%", "motion": "stretches P–Se antisymmetrically"}, {"frequency_cm-1": 434, "symmetry": "Eg", "relative_intensity": null, "raman_active": true, "kinetic_energy": "P 85%", "motion": "stretches P–Se antisymmetrically"}, {"frequency_cm-1": 437, "symmetry": "Eu (⊥ c)", "relative_intensity": 14, "raman_active": false, "kinetic_energy": "P 85%", "motion": "stretches P–Se antisymmetrically"}, {"frequency_cm-1": 465, "symmetry": "A1u", "relative_intensity": null, "raman_active": false, "kinetic_energy": "P 96%"}, {"frequency_cm-1": 465, "symmetry": "A1g", "relative_intensity": null, "raman_active": true, "kinetic_energy": "P 96%"}]}, "structure": {"cell": {"a": 6.372, "c": 13.404}, "sites": [["Ag", "2c", "1/3", "2/3", 0.25], ["Ga", "2a", 0, 0, 0.25], ["P", "4f", "1/3", "2/3", 0.6665], ["Se", "12i", 0.0171, 0.32, 0.6222]], "relaxed_in": "r²SCAN+rVV10", "starting_structure": "a measured one from the Crystallography Open Database"}, "ground_state": {"method": "r²SCAN+rVV10", "program": "dft", "energy_above_hull_meV_per_atom": 6, "magnetic_order": "none"}, "notes_on_the_results": {"notes": ["The Born charges, as means over directions and each element's atoms, are 1.37 for Ag, 3.53 for Ga, 1.83 for P and −1.43 for Se. A line's dipole needn't follow from the mean Born charges, since their principal values run from 0.79 to 1.67 for Ag, from 2.19 to 4.20 for Ga, from 0.33 to 2.58 for P and from −2.08 to −0.58 for Se.", "The remaining notes are on the crystal's structure and ground state.", "The crystal lies 6 meV per atom above another structure of this formula, a measured one (COD 1509346) in space group Pbca."]}, "run_times": {"this_property": ["r²SCAN+rVV10 finite-difference Γ-point phonons with their ground state (20 atoms, 75 k-points): 2.5 min on 16 vCPUs (AMD EPYC).", "r²SCAN DFPT permittivity and Born charges with their ground state (20 atoms, 75 k-points, 147-point k-mesh for the density and further k-points of its own for the field's response): 2.0 min on 16 vCPUs (AMD EPYC).", "Together these used 72 vCPU-minutes."]}}